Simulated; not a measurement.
{"film": "amorphous In–Ga oxide (In:Ga = 1:2)", "defect": "one added O", "series": "Added O atoms in amorphous In–Ga oxide (In:Ga = 1:2), from site to site", "method": "Plane-wave PAW DFT in our DFT code, at the one k-point (¼, ¼, ¼) and at the film's own fixed lattice. r²SCAN found the structures, with the middle of a smooth cutoff at 330 eV in the searches and then at 540 eV. HSE06, DD-PBE0 and HISS are single points at those structures, at 510 eV. DD-PBE0 has 1/ε∞ = 0.284 of exact exchange, by the film's calculated ε∞, and HISS is a double range-separated hybrid. An even number of electrons was relaxed without spin, and then tested for a lower magnetic state in r²SCAN, but in the hybrids only at a peroxide's saddles with a narrow gap. \"HSE06, relaxed\" is no single point, but has each structure converged again in HSE06. At each charge DFT relaxed starting structures about the site. Where a first round of those gave a form of the wanted sort, with an even number of electrons, a learned potential proposed more. The lowest form of that sort was taken, which needn't be the lowest in the cell. Where hops were searched, it then settled, step by step, into any lower minimum that it reaches with its charge kept, either over less than 0.2 eV or, if that minimum is no hop away, by a way no higher than its lowest hop. The film wasn't annealed about it. At −2 the added O is an oxide ion like the rest, and is taken to be the one that is left over when all O are matched to the perfect film's sites by the least movement. At 0 two O are bonded, as a peroxide. The first starts lay within about 3.5 Å of the chosen O, and were followed wherever they relaxed to. The charge −1, which has one hole within 4.2 Å of the added O, was searched from their forms. A single hole counts as trapped if two atoms have at least 0.45 of its spin in r²SCAN, by Hirshfeld's moments. r²SCAN tends to spread a hole, and to distort the film too little about it. It may find none where a hybrid would, and the hybrids' single points may bind one too weakly. That, or a missed form, would make the correlation energy U too low. So a hole was also relaxed in HSE06 directly, with the metals pushed back from one O near the defect, and the spin set there. It began from r²SCAN's lowest minimum, or from the form with no hole, and r²SCAN's starts may include its result. In \"HSE06, relaxed\", levels and comparisons between sites take the lower of the two forms, unless that hole went over 4.2 Å away. Where it's over 0.1 eV the lower, those comparisons leave out the other methods' values that involve this charge, as a film's means always do. They leave out those values in every method where HSE06's hole didn't stay at the defect, and r²SCAN's lies over 0.2 eV above one that spread or went elsewhere. A formation energy has the Fermi level at the same method's conduction edge, counts O from ½O₂ at rest, and has Kumagai and Oba's correction for a charge's images. A level (q/q′) is the Fermi level at which those charges' lowest forms tie. Unless they say otherwise, levels are counted from the same method's conduction edge in the perfect cell, with its atoms at rest, so a positive one is in the band. The valence edge is that cell's highest filled level, and a level under it means that the holes would rather be in the band. Two charges' forms may lie at different places, and what is calculated from both then includes the energy of that move. The edges are from a 2×2×2 mesh through Γ. Electrons that spread over more than a quarter of the atoms are the band's, and give no value. Atoms' charges and spins, lengths and harmonic wavenumbers are r²SCAN's, the last with all but the defect's own atoms held. A free energy adds the ideal gases, those atoms' modes and an O₂'s spin states, less the chosen O's three modes for each O of the film that those atoms include or replace, and no other change in the film's vibrations or edges. To see whether the glass itself had relaxed, each of r²SCAN's forms was undone and relaxed, which can miss a gain. A form one hop away wasn't, and may include one. It's the end of a hop that was recorded, and others may end lower. In, Ga and Zn count as bonded to O, F or N within 2.65, 2.35 and 2.5 Å, and to Cl within 0.35 more. Two anions are bonded within 2.1 Å, or 2.3 with Cl. A metal's count of O leaves out an added O₂. Its bond to O is broken or made if it passes that length by 0.15 Å on both sides. Coordinates are in Å from the middle of the defect's anions, or from the O that has most of a lone hole, as are a form's distances to the chosen site and to other forms. The film's change leaves out any atom that is added or taken out, with its bonds.", "film's_making": "The film is modelled by 8 cubic, periodic and stoichiometric cells of 180 atoms, with no surface and no hydrogen of their own. A learned potential cooled each from a melt, at 10 K/ps from 1,900 to 700 K, at no pressure. r²SCAN relaxed the cells to zero pressure, though a cube keeps a shear stress of about 1 GPa, and aged them: it put a vacancy (neutral, and +2) or a proton at each O, or a hydride beside each metal atom, relaxed, undid that and relaxed again, and kept any form that was over 0.04 eV lower with no O–O or metal–metal bond. A wider search can still find lower ones. A sputtered or ALD film isn't made so, and its structure may differ.", "known_errors": "At 30 sites of ten such defects in three compositions, r²SCAN's search was repeated with up to twice the starts and other random shakes. Of their 55 forms, 51 kept their energy within 0.05 eV. The other four differed by 0.3 to 0.5 eV (20 to 35% of r²SCAN's mean gap), two each way, so a search can miss a lower form. In cells four times as large, relaxed again in r²SCAN at the lower cutoff and with no new search, 55 formation energies moved by 0.13 eV, and 39 levels by 0.12 (root mean squares; both about 9% of that gap). Those of charged added O, of two holes and of two trapped electrons moved by up to 0.5. At the same structures, 16 r²SCAN levels differed in VASP by 0.04 eV, and 47 formation energies by 0.08 (root mean squares; 3 and 6% of that gap). From each method's conduction edge, 27 two-electron levels of added O, and of N, F or Cl in an O's place, lay on average 0.60 eV higher in r²SCAN than in the RPA with G₀W₀'s edge, and 0.42 higher in HSE06 (20 and 14% of G₀W₀'s gap). DD-PBE0's and HISS's differed from the RPA's by 2 and 4% of it (root mean squares).", "lab_check": "No energy or level of this defect in an amorphous film was compared with a measurement, so those and their trends with composition are unchecked. We found no sound measured energy of a peroxide of In, Ga or Zn. In crystals, the enthalpies of making Li₂O₂, SrO₂ and BaO₂ from their metals' oxides and O₂ were compared with measured ones, at 298 K and with r²SCAN's harmonic modes. HSE06's were too high by 0.29 eV for each added O (a root mean square; 49% of their size), which misses our bar of 0.2 eV, DD-PBE0's by 49%, HISS's by 41% and r²SCAN's by 27%. HSE06's changes between metals were off by 17% of the measured changes, within our bar of 50%. HSE06's gap of amorphous InGaZnO₄ is 21% under measured ones, and DD-PBE0's and HISS's are 8 to 9% over.", "cell": {"atoms": "In24 Ga48 O108", "side_Å": 13.02, "film's_density_g/cm³": 5.82}, "site": "cell 1, site 140, an O that was chosen at random, apart from its cell's others", "cell's_gap_eV": {"r²SCAN": 1.71, "HSE06": 2.76, "DD-PBE0": 3.79, "HISS": 3.72, "HSE06, relaxed": 2.85}, "calculated_static_permittivity_in_the_correction": 12.8, "charges": [{"charge": "0", "starting_structures": "48", "it_is": "a peroxide ion", "bonds": ["O–O at 1.483 Å"], "its_anions": [{"atom": "O", "its_metals_(and_how_many_O_each_has)": "Ga at 1.93 Å (5 O), In at 2.58 Å (7 O)", "Bader_charge_e": -0.73}, {"atom": "O", "its_metals_(and_how_many_O_each_has)": "In at 2.09 Å (7 O), In at 2.22 Å (6 O)", "Bader_charge_e": -0.7}], "from_the_chosen_site_Å": 2.88, "film's_change": {"furthest_move": "O by 0.68 Å", "move_over_0.5_Å": "2 O", "bonds_broken": "2 In–O", "bonds_made": "1 Ga–O"}, "atoms_within_3.5_Å_xyz": "O 0.63 0.38 -0.09; O -0.63 -0.38 0.09; In -1.14 -0.06 -1.91; Ga 0.69 2.12 0.76; In 0.00 -2.21 1.18; O 0.77 0.00 -2.83; O -1.15 2.27 1.48; O -1.41 2.04 -1.60; Ga 2.15 0.92 -1.88; O 1.42 1.39 2.26; O 2.52 1.77 -0.20; O -0.48 -1.13 2.87; O 0.87 -2.95 -0.62; In 2.86 0.22 1.38; O 1.96 -1.64 2.00; O 3.08 -0.66 -1.16; In -1.53 0.70 2.92; O -3.14 -0.71 -1.05", "its_own_atoms'_wavenumbers_cm⁻¹": [875, 524, 494, 334, 285, 220], "formation_energy_eV": {"r²SCAN": 0.63, "HSE06": 0.8, "DD-PBE0": 0.77, "HISS": 0.69, "HSE06, relaxed": 0.77}, "to_add_for_a_free_energy_eV": {"against": "0.2 bar of O₂"}}, {"charge": "−1", "starting_structures": "15", "its_anions": [{"atom": "O", "its_metals_(and_how_many_O_each_has)": "Ga at 1.95 Å (5 O), Ga at 2.10 Å (5 O), In at 2.28 Å (7 O)", "Bader_charge_e": -0.87, "spin": 0.69}], "atoms_with_at_least_0.1_of_the_hole's_spin": [{"atom": "O", "its_metals_(and_how_many_O_each_has)": "Ga at 1.95 Å (5 O), Ga at 2.10 Å (5 O), In at 2.28 Å (7 O)", "Bader_charge_e": -0.87, "spin": 0.69, "is_the_defect's_own_atom": true}, {"atom": "O", "its_metals_(and_how_many_O_each_has)": "Ga at 1.99 Å (5 O), Ga at 2.16 Å (5 O), In at 2.19 Å (6 O), In at 2.26 Å (7 O)", "Bader_charge_e": -1.26, "spin": 0.14, "from_the_first_Å": 2.34, "is_the_defect's_own_atom": false}, {"atom": "O", "its_metals_(and_how_many_O_each_has)": "Ga at 1.86 Å (4 O), Ga at 1.90 Å (5 O), Ga at 2.01 Å (6 O)", "Bader_charge_e": -1.26, "spin": 0.1, "from_the_first_Å": 2.52, "is_the_defect's_own_atom": false}], "from_the_chosen_site_Å": 5.29, "film's_change": {"furthest_move": "O by 1.95 Å", "move_over_0.5_Å": "6 O and 3 Ga", "bonds_broken": "2 In–O and 3 Ga–O", "bonds_made": "3 In–O and 5 Ga–O"}, "atoms_within_3.5_Å_xyz": "O 0.00 0.00 0.00; Ga 1.85 0.54 -0.30; Ga -0.07 -0.85 -1.92; In -0.05 0.47 2.23; O 1.69 -0.73 1.44; O -1.68 0.15 -1.88; O 1.64 -0.05 -2.04; O 1.59 2.25 0.49; O 0.20 -2.58 -1.13; O -1.54 -0.86 2.21; O -1.30 2.48 1.16; In 1.49 -2.77 0.69; Ga -1.55 -2.87 -0.40; O -2.93 -1.72 -0.04", "formation_energy_eV": {"r²SCAN": 0.0, "HSE06": 0.26, "DD-PBE0": -0.19, "HISS": -0.17, "HSE06, relaxed": 0.2}, "of_which_the_images'_correction_in_r²SCAN_eV": 0.15, "the_hole_as_it_relaxed_in_HSE06_directly,_with_that_method's_lengths_and_spins": {"its_anions": [{"atom": "O", "its_metals_(and_how_many_O_each_has)": "Ga at 1.96 Å (5 O), Ga at 2.18 Å (5 O), In at 2.26 Å (6 O)", "spin": 0.77}], "atoms_with_at_least_0.1_of_the_hole's_spin": [{"atom": "O", "its_metals_(and_how_many_O_each_has)": "Ga at 1.96 Å (5 O), Ga at 2.18 Å (5 O), In at 2.26 Å (6 O)", "spin": 0.77, "is_the_defect's_own_atom": true}, {"atom": "O", "its_metals_(and_how_many_O_each_has)": "Ga at 1.99 Å (5 O), Ga at 2.16 Å (5 O), In at 2.17 Å (6 O), In at 2.26 Å (6 O)", "spin": 0.13, "from_the_first_Å": 2.31, "is_the_defect's_own_atom": false}], "from_the_chosen_site_Å": 5.28, "from_the_other_charges'_forms_Å": {"0": 4.2, "−2": 0.3}, "film's_change": {"furthest_move": "O by 1.90 Å", "move_over_0.5_Å": "6 O, 3 Ga and 1 In", "bonds_broken": "2 In–O and 4 Ga–O", "bonds_made": "3 In–O and 5 Ga–O"}, "formation_energy_eV": {"HSE06, relaxed": 0.2}}}, {"charge": "−2", "starting_structures": "39", "it_is": "an oxide ion", "its_anions": [{"atom": "O", "its_metals_(and_how_many_O_each_has)": "Ga at 1.84 Å (4 O), Ga at 1.94 Å (5 O), In at 2.15 Å (5 O)", "Bader_charge_e": -1.3}], "from_the_chosen_site_Å": 5.08, "film's_change": {"furthest_move": "O by 1.95 Å", "move_over_0.5_Å": "6 O and 3 Ga", "bonds_broken": "2 In–O and 4 Ga–O", "bonds_made": "4 In–O and 5 Ga–O"}, "atoms_within_3.5_Å_xyz": "O 0.00 0.00 0.00; Ga 1.62 0.75 -0.44; Ga -0.31 -0.72 -1.78; In -0.13 0.38 2.11; O 1.43 0.08 -2.13; O 1.61 -0.89 1.80; O -1.99 0.19 -1.86; O -0.07 -2.55 -1.08; O 1.35 2.38 0.52; O -1.79 -0.75 2.31; In 1.22 -2.68 0.78; O -1.59 2.56 1.20; Ga -1.81 -2.81 -0.34; O 3.38 0.52 0.16", "its_own_atoms'_wavenumbers_cm⁻¹": [597, 564, 265], "highest_filled_Kohn–Sham_level,_where_it's_over_the_valence_edge_and_lies_at_the_defect,_from_the_conduction_edge_eV": {"r²SCAN": -1.34, "HSE06": -2.4, "DD-PBE0": -3.44, "HISS": -3.39, "HSE06, relaxed": -2.46}, "formation_energy_eV": {"r²SCAN": -1.24, "HSE06": -1.33, "DD-PBE0": -2.22, "HISS": -2.23, "HSE06, relaxed": -1.41}, "of_which_the_images'_correction_in_r²SCAN_eV": 0.51, "to_add_for_a_free_energy_eV": {"against": "0.2 bar of O₂"}}], "between_the_charges'_forms_in_r²SCAN_Å": {"0 and −1": 4.2, "0 and −2": 4.1, "−1 and −2": 0.3}, "levels_from_the_conduction_edge_eV": {"(0/−2)": {"r²SCAN": -0.94, "HSE06": -1.06, "DD-PBE0": -1.49, "HISS": -1.46, "HSE06, relaxed": -1.09}, "(0/−1)": {"r²SCAN": -0.64, "HSE06": -0.53, "DD-PBE0": -0.96, "HISS": -0.86, "HSE06, relaxed": -0.57}, "(−1/−2)": {"r²SCAN": -1.23, "HSE06": -1.59, "DD-PBE0": -2.03, "HISS": -2.06, "HSE06, relaxed": -1.61}}, "those_levels_over_the_valence_edge_eV": {"(0/−2)": {"r²SCAN": 0.78, "HSE06": 1.7, "DD-PBE0": 2.3, "HISS": 2.27, "HSE06, relaxed": 1.76}, "(0/−1)": {"r²SCAN": 1.07, "HSE06": 2.23, "DD-PBE0": 2.84, "HISS": 2.87, "HSE06, relaxed": 2.28}, "(−1/−2)": {"r²SCAN": 0.48, "HSE06": 1.17, "DD-PBE0": 1.76, "HISS": 1.67, "HSE06, relaxed": 1.24}}, "correlation_energy_U,_the_second_electron's_level_less_the_first's_eV": {"r²SCAN": -0.6, "HSE06": -1.06, "DD-PBE0": -1.08, "HISS": -1.2, "HSE06, relaxed": -1.04}, "stablest_of_these_charges_at_the_conduction_edge,_before_any_hop": {"r²SCAN": "−2", "HSE06": "−2", "DD-PBE0": "−2", "HISS": "−2", "HSE06, relaxed": "−2"}, "those_methods_agree_on_it": true, "notes": ["At charge −2, this is the form into which it settled while its hops were searched, 0.15 eV under the first search's lowest in r²SCAN."], "note_on_the_runs": "A run of rough relaxations has up to four, with the time of all and the steps of the longest.", "run_times": ["rough r²SCAN relaxations of a search, in our DFT code, 48 runs (180 to 181 atoms): 145 to 2,044 s each on 4 vCPUs (AMD EPYC, Intel Xeon).", "relaxations with a learned potential, and not DFT, 2 runs (181 atoms): 8 to 9 s each on one shared H100.", "r²SCAN relaxation and single point, in our DFT code, 9 runs (180 to 181 atoms): 214 to 1,076 s each on 8 vCPUs (AMD EPYC, Intel Xeon).", "single points in HSE06, DD-PBE0, HISS, with the search for lower states, in our DFT code, 5 runs (181 atoms): 45 to 111 s each on one H100.", "HSE06 relaxation and single point, in our DFT code, 7 runs (181 atoms): 24 to 55 s each on one H100.", "r²SCAN force constants by finite differences, in our DFT code, 4 runs (180 to 181 atoms): 216 to 518 s each on 8 vCPUs (AMD EPYC).", "the molecule O₂ in each method, in our DFT code (2 atoms): 44 s on one H200.", "rough r²SCAN relaxations of a search, in our DFT code (180 atoms): 9 s on one H200.", "r²SCAN relaxation and single point, in our DFT code (180 atoms): 16 s on one H200.", "single points in HSE06, DD-PBE0, HISS, with the search for lower states, in our DFT code (180 atoms): 53 s on one H200.", "HSE06 relaxation and single point, in our DFT code (180 atoms): 28 s on one H200.", "single points in r²SCAN, HSE06, DD-PBE0, HISS, with the search for lower states, in our DFT code (180 atoms): 131 s on one H200.", "single points in HSE06, with the search for lower states, in our DFT code (180 atoms): 37 s on one H200."]}